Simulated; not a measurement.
{"material": "monolayer GeS on TiSe₂", "family": "contacts to monolayer semiconductors", "design": {"channel": "GeS", "contact": "TiSe2", "face": null}, "system": "monolayer GeS on TiSe₂", "channel": "GeS", "contact": "TiSe₂", "contact_structure": "1T", "contact_face": "(0001)", "method": "One unstrained sheet on a slab of the contact, relaxed in r²SCAN+rVV10 by our DFT code, with 0.1 eV of Gaussian smearing, from a structure that the learned potential PET-MAD had chosen and relaxed. The free sheet's HSE06 band edges, with spin–orbit shifts from r²SCAN in VASP, are placed by the electrostatic potential at the sheet's innermost atoms. The values are the cells' weighted mean.", "check_against_measurements": {"summary": "Against published spectra of 18 monolayers on clean conductors (such as those of Bruix et al.), hole barriers were 0.20 eV off (root mean square, and 0.64 at worst), and the change from one channel to another 0.13 eV off, while three monolayer transistors' electron barriers (Xing et al. and Liu et al.) were 0.16 to 0.63 eV under the calculated ones. The change from one contact to another is much less sure: in those spectra it was 0.23 eV off, no better than predicting no change (0.20), and in devices, mostly of thicker flakes that were calculated as one sheet, it was 0.34 eV off against 0.42, a gain that rests on one laboratory's series, with only 5 of 14 large calculated changes measured at half their size or more. One more measured contact gave no result, as its relaxation didn't settle. A later comparison, with one spectrum each of MoSSe, WSSe, PtTe₂, phosphorene, arsenene and PbI₂ (such as that of Sakano et al.), was worse: their hole barriers were 0.38 eV off (0.73 for phosphorene), and a change of channel 0.41 eV, against 0.73 for predicting none. Beyond those, only the dichalcogenides of Mo and W, PtSe₂, InSe and GaSe were compared. The other properties, the metallic compounds and most of the other contacts weren't.", "properties": {"electron barrier": {"bar": "missed, with an error of 0.23 eV in a change of contact in spectra, against 0.20 for predicting no change, though it met the bar in devices and, over all the spectra, for a change of channel", "least_change_taken_as_resolved": "0.45 eV"}, "hole barrier": {"bar": "missed, with an error of 0.23 eV in a change of contact in spectra, against 0.20 for predicting no change, though it met the bar in devices and, over all the spectra, for a change of channel", "least_change_taken_as_resolved": "0.45 eV"}}, "failed": {"a barrier's change between two contacts, against spectra": "an error in a change of 0.23 eV, against a bar of 0.40 and 0.20 for predicting no change, though it beat that against devices"}}, "limits": "This is an ideal, clean and static contact to an undoped sheet, unlike a metal that is evaporated straight onto one. The free sheet's edges are moved rigidly, which leaves out the contact's screening of the gap and the mixing of their states. Barriers read from transistors can be far lower. Only pure Fe, Co and Ni have spin, and no charge density wave is looked for, though a contact's free top layer can relax into one. The sheet can shift one thin slab's work function by up to about 0.3 eV.", "definitions": "The electron barrier is the sheet's conduction edge less the Fermi level, and the hole barrier the Fermi level less its valence edge. The spacing is between the two facing planes of atoms. The work of separation parts the two without letting either relax.", "free_sheet": {"structure": "puckered", "lattice_A": [3.532, 4.607], "ionisation_energy_eV": 5.555, "electron_affinity_eV": 3.155}, "values": {"electron_barrier_eV": 2.061, "hole_barrier_eV": 0.338, "work_function_of_slab_underside_eV": 5.518, "vacuum_level_change_on_adding_sheet_eV": -0.263, "rigid_work_of_separation_J_per_m2": 0.322, "spacing_between_outer_planes_A": 3.146}, "cells": [{"contact_thickness": "2 layers", "contact_strains": [0.0005, -0.0034], "area_A2": 65.09, "weight": 1, "values": {"electron_barrier_eV": 2.061, "hole_barrier_eV": 0.338, "work_function_of_slab_underside_eV": 5.518, "vacuum_level_change_on_adding_sheet_eV": -0.263, "rigid_work_of_separation_J_per_m2": 0.322, "spacing_between_outer_planes_A": 3.146}, "largest_force_eV_per_A": 0.023, "structure_from_learned_potential": {"cell_A": [[3.532, 0.0, 0.0], [0.0, 18.427, 0.0], [0.0, 0.0, 29.226]], "symbols": ["Ge", "Ge", "S", "S", "Ge", "Ge", "S", "S", "Ge", "Ge", "S", "S", "Ge", "Ge", "S", "S", "Se", "Se", "Se", "Se", "Se", "Se", "Ti", "Ti", "Ti", "Ti", "Ti", "Ti", "Se", "Se", "Se", "Se", "Se", "Se", "Se", "Se", "Se", "Se", "Se", "Se", "Ti", "Ti", "Ti", "Ti", "Ti", "Ti", "Se", "Se", "Se", "Se", "Se", "Se"], "positions_A": [[3.535, 18.309, 19.604], [5.3, 20.521, 22.226], [3.534, 18.898, 21.957], [5.302, 21.095, 19.882], [3.537, 22.68, 19.424], [5.298, 25.174, 21.911], [3.533, 23.55, 21.67], [5.3, 25.774, 19.582], [3.535, 27.393, 19.249], [5.298, 29.729, 21.891], [3.533, 28.122, 21.559], [5.301, 30.436, 19.59], [3.537, 32.059, 19.306], [5.299, 34.286, 22.046], [3.534, 32.698, 21.652], [5.3, 35.104, 19.783], [1.764, 15.337, 16.162], [-0.002, 12.283, 16.145], [1.765, 9.222, 16.143], [-0.002, 6.169, 16.164], [1.765, 3.094, 16.193], [-0.002, -0.01, 16.188], [3.539, 14.331, 14.62], [1.773, 11.266, 14.608], [3.538, 8.188, 14.612], [1.774, 5.13, 14.641], [3.539, 2.053, 14.672], [1.772, 17.394, 14.653], [1.765, 13.311, 13.093], [3.532, 10.238, 13.092], [1.766, 7.16, 13.098], [3.532, 4.088, 13.132], [1.766, 1.029, 13.148], [3.532, 16.391, 13.119], [1.766, 15.356, 10.052], [0.0, 12.285, 10.052], [1.766, 9.213, 10.052], [0.0, 6.142, 10.052], [1.766, 3.071, 10.052], [0.0, 0.0, 10.052], [3.532, 14.332, 8.522], [1.766, 11.261, 8.522], [3.532, 8.19, 8.522], [1.766, 5.119, 8.522], [3.532, 2.047, 8.522], [1.766, 17.403, 8.522], [1.766, 13.308, 7.0], [3.532, 10.237, 7.0], [1.766, 7.166, 7.0], [3.532, 4.095, 7.0], [1.766, 1.024, 7.0], [3.532, 16.379, 7.0]]}, "structure_after_dft": {"cell_A": [[3.532, 0.0, 0.0], [0.0, 18.427, 0.0], [0.0, 0.0, 29.226]], "symbols": ["Ge", "Ge", "S", "S", "Ge", "Ge", "S", "S", "Ge", "Ge", "S", "S", "Ge", "Ge", "S", "S", "Se", "Se", "Se", "Se", "Se", "Se", "Ti", "Ti", "Ti", "Ti", "Ti", "Ti", "Se", "Se", "Se", "Se", "Se", "Se", "Se", "Se", "Se", "Se", "Se", "Se", "Ti", "Ti", "Ti", "Ti", "Ti", "Ti", "Se", "Se", "Se", "Se", "Se", "Se"], "positions_A": [[3.532, 18.299, 19.537], [5.299, 20.525, 22.137], [3.532, 18.907, 21.889], [5.299, 21.106, 19.793], [3.533, 22.687, 19.354], [5.299, 25.186, 21.807], [3.533, 23.566, 21.594], [5.299, 25.799, 19.474], [3.533, 27.428, 19.196], [5.299, 29.734, 21.811], [3.533, 28.126, 21.51], [5.299, 30.445, 19.509], [3.532, 32.074, 19.269], [5.299, 34.285, 21.989], [3.533, 32.697, 21.621], [5.299, 35.1, 19.715], [1.768, 15.336, 16.196], [-0.0, 12.277, 16.172], [1.769, 9.218, 16.167], [-0.001, 6.164, 16.204], [1.769, 3.084, 16.217], [-0.0, -0.009, 16.204], [3.529, 14.334, 14.646], [1.774, 11.258, 14.636], [3.528, 8.182, 14.646], [1.773, 5.126, 14.681], [3.526, 2.05, 14.686], [1.769, 17.391, 14.684], [1.769, 13.307, 13.128], [3.533, 10.228, 13.124], [1.769, 7.148, 13.131], [3.532, 4.089, 13.163], [1.768, 1.021, 13.171], [3.532, 16.381, 13.142], [1.766, 15.356, 10.085], [0.0, 12.285, 10.085], [1.766, 9.213, 10.085], [0.0, 6.142, 10.085], [1.766, 3.071, 10.085], [0.0, 0.0, 10.085], [3.532, 14.332, 8.565], [1.766, 11.261, 8.565], [3.532, 8.19, 8.565], [1.766, 5.119, 8.565], [3.532, 2.047, 8.565], [1.766, 17.403, 8.565], [1.766, 13.308, 7.036], [3.532, 10.237, 7.036], [1.766, 7.166, 7.036], [3.532, 4.095, 7.036], [1.766, 1.024, 7.036], [3.532, 16.379, 7.036]]}}], "run_times": ["starting structure from the learned potential PET-MAD (52 atoms): 40 s on 16 vCPUs (AMD EPYC).", "r²SCAN+rVV10 relaxation in our DFT code (52 atoms): 316 s on 16 vCPUs (AMD EPYC).", "r²SCAN+rVV10 single point in our DFT code (52 atoms): 112 s on 16 vCPUs (AMD EPYC).", "r²SCAN+rVV10 single points on the whole and its two parts in our DFT code (52 atoms): 120 s on 16 vCPUs (AMD EPYC)."]}